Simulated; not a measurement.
{"material": "amorphous SiO₂/largely crystalline HfO₂ with an oxide layer of 50% Be and 50% V", "family": "dipole layers between amorphous silica and largely crystalline hafnia", "design": {"dopant": "V", "codopant": "Be", "share": 50}, "added_cations_1e14_per_cm2": {"Be": 3.63, "V": 3.63}, "method": "Learned potentials made this structure. NEP89 quenched the two films, and PET-MAD relaxed them, and then, with every mass set to 25 u, melted the middle of the stack at 5000 K, held it at 3200 K for 4.5 ps, cooled it to 1400 K in 9 ps and then to 100 K, and relaxed it. r²SCAN at 500 eV (PAW, Γ point, dipole correction) then relaxed it for up to 12 steps, towards 0.12 eV/Å. Atoms tagged 0 stayed where the potentials put them, and those tagged 2 moved as one body. The undoped stacks' and crystalline oxides' values were calculated beforehand in the DFT code, with the same PAW files. A threshold shift is the vacuum step of a blank, which is the same stack with a layer of HfO₂, less this stack's.", "check_against_measurements": "This method missed its check: for six elements, differences between mean shifts were 0.32 V off, where 0.25 was allowed and predicting no change gives 0.44. That supports a large change's direction, and not its size. The other quantities are unchecked. No measured shift was compared for Be. No measured shift was compared for V.", "limits": "There is no silicon channel, gate metal or fixed charge, and the layer was put at the interface by hand. The potentials have no explicit long-range electrostatics. PET-MAD's energies favour large dipoles more than r²SCAN's do, so it probably exaggerates differences between layers. The slab's free faces can set its gap. The melt's height is fixed by an assumed volume for each oxide, which the added thickness mostly repeats.", "note": "This is one small glass. Its step scatters from glass to glass by 0.6 to 1.2 V, depending on the layer, so only the mean of many is a prediction. A state's shares are as the DFT code divides it among the atoms, and another division would give other shares.", "zero_of_the_shifts": "The blank only adds HfO₂ to HfO₂, which should shift nothing, yet its vacuum step lies 0.26 ± 0.05 V from that of the stack with no layer, for an unknown cause. So the zero of these shifts is unsure by about that much, and those from the blank were mostly more negative than the measured ones.", "threshold_shift_of_all_cells_V": {"mean": 0.004, "standard_error": 0.084, "cells": 123, "mean_from_the_stack_with_no_layer": 0.261}, "r2SCAN": {"vacuum_step_hafnia_less_silica_eV": -2.54, "slab_gap_eV": 1.36, "highest_filled_state_shares": {"Si": 0.04, "O": 0.96, "Hf": 0.0, "V": 0.0, "Be": 0.0}, "lowest_empty_state_shares": {"Si": 0.0, "O": 0.24, "Hf": 0.03, "V": 0.73, "Be": 0.0}, "threshold_shift_V": 0.935, "largest_force_left_eV_per_angstrom": 0.084, "dopants": {"Be": {"effective_coordination_number": 2.88, "oxygen_bond_angstrom": 1.531, "share_of_its_oxygens_on_Si": 0.6, "share_of_its_oxygens_on_Hf": 0.5}, "V": {"effective_coordination_number": 3.87, "oxygen_bond_angstrom": 1.717, "share_of_its_oxygens_on_Si": 0.35, "share_of_its_oxygens_on_Hf": 0.59}}, "Si_O_Si_bridges": 39, "oxygens_on_one_Si": 17, "O_O_bonds": 0}, "structure_from_the_learned_potentials": {"cell_angstrom": [10.5, 10.5, 29.0], "elements": "Si Si O O Si O O Si O Si Si Si O O O O Si Si O O O O Si O O O O O Si O Si O O O O O Si O Si O Si O O O O O O O O O Si O Si Si Si Si O Si O O O O O Si Si O O O O O O Si O Hf O Hf O O O O O O O O O Hf O Hf Hf O O O O O O Hf Hf O Hf Hf O O O O O O Hf Hf O Hf Hf Hf O O Hf O Hf O O Hf O Hf O O Hf Hf O Hf O O O O O O Hf O O O O Hf O Hf O O O O O V Be O O Be Be O O O O V V O Be O O V O O", "tags": "0110000100011010001011010101101001010110101110000001011100011110110101012221211111212112122112121111211222211121222122222222121122211122112211111111111111111111111111", "positions_angstrom": [[4.136, 7.156, 6.428], [9.35, 10.378, 12.97], [8.142, 0.928, 12.842], [8.192, 3.64, 8.746], [0.783, 10.255, 6.08], [3.46, 0.611, 9.112], [5.888, 6.121, 8.646], [3.999, 6.32, 11.65], [10.328, 5.417, 8.025], [1.398, 2.364, 6.573], [1.23, 7.497, 5.999], [3.909, 8.85, 16.86], [9.184, 9.176, 11.881], [1.045, 3.868, 6.149], [2.47, 2.939, 9.992], [9.166, 0.664, 8.945], [3.33, 0.616, 7.504], [4.938, 7.411, 9.043], [6.448, 8.368, 13.869], [4.761, 0.127, 6.965], [3.056, 9.993, 17.684], [2.93, 7.584, 16.675], [5.347, 4.935, 7.624], [2.796, 0.772, 11.723], [4.253, 4.158, 8.534], [5.689, 2.352, 13.642], [7.31, 9.97, 7.181], [10.164, 7.577, 10.009], [10.37, 8.11, 11.574], [4.71, 5.647, 6.309], [6.21, 6.792, 13.822], [0.608, 2.029, 7.954], [0.932, 1.259, 5.444], [1.02, 0.723, 10.055], [3.703, 7.352, 7.987], [1.826, 5.612, 9.385], [5.804, 9.42, 7.249], [5.234, 6.232, 12.665], [9.004, 5.591, 12.716], [8.168, 1.87, 6.799], [10.399, 1.602, 9.349], [9.794, 10.191, 6.676], [7.264, 2.887, 11.092], [9.337, 9.658, 14.451], [2.502, 10.022, 13.907], [0.265, 6.257, 5.556], [1.03, 7.616, 7.628], [5.348, 8.243, 6.181], [2.071, 10.156, 7.098], [5.714, 8.797, 8.753], [7.937, 3.423, 7.173], [9.896, 2.75, 10.37], [8.584, 0.428, 7.423], [2.527, 1.335, 10.23], [2.995, 4.479, 9.633], [1.737, 10.323, 12.554], [6.418, 3.913, 6.996], [10.377, 4.962, 6.462], [2.784, 7.264, 5.571], [3.871, 4.872, 10.943], [1.249, 8.916, 11.815], [9.11, 2.048, 15.268], [4.126, 3.819, 15.346], [0.256, 6.779, 8.793], [5.052, 2.552, 15.111], [7.666, 6.104, 13.442], [2.973, 2.084, 6.875], [8.768, 4.987, 11.191], [0.846, 8.879, 5.229], [10.16, 6.785, 12.52], [8.918, 4.305, 6.218], [8.515, 3.613, 10.345], [3.732, 0.318, 23.707], [10.351, 7.316, 22.244], [6.218, 2.067, 21.944], [8.814, 5.683, 19.6], [6.215, 5.566, 21.951], [4.978, 7.268, 20.093], [0.435, 8.963, 18.522], [7.595, 4.032, 19.429], [4.904, 5.2, 17.917], [2.603, 6.692, 12.311], [0.966, 9.064, 21.951], [5.459, 6.352, 15.214], [0.964, 5.567, 21.957], [1.194, 7.139, 17.826], [4.987, 8.533, 18.038], [2.438, 2.067, 23.336], [7.778, 1.187, 16.446], [8.98, 3.815, 23.712], [8.941, 2.072, 21.748], [4.476, 9.324, 15.443], [2.183, 2.038, 17.803], [3.694, 2.074, 21.752], [4.761, 0.308, 20.146], [10.351, 3.816, 22.241], [3.438, 2.014, 19.7], [2.516, 7.346, 19.416], [0.912, 3.853, 18.201], [8.808, 2.292, 19.653], [6.216, 9.065, 21.948], [0.039, 7.819, 16.2], [10.084, 3.904, 20.047], [3.692, 9.064, 21.755], [3.729, 3.816, 23.71], [8.938, 5.565, 21.755], [2.437, 5.565, 23.34], [3.644, 9.197, 19.649], [7.359, 1.742, 18.401], [9.164, 9.005, 19.648], [2.437, 9.065, 23.339], [0.913, 0.442, 18.261], [8.98, 0.319, 23.702], [8.978, 7.316, 23.714], [7.686, 9.065, 23.336], [10.079, 7.273, 20.149], [10.354, 0.317, 22.235], [6.539, 3.815, 23.762], [3.689, 5.565, 21.754], [7.688, 2.067, 23.332], [3.729, 7.315, 23.709], [5.104, 0.317, 22.237], [6.541, 0.318, 23.762], [1.289, 3.815, 23.768], [3.607, 5.5, 19.494], [7.686, 5.565, 23.339], [7.29, 9.224, 18.944], [6.004, 3.501, 18.22], [1.291, 0.317, 23.762], [1.288, 7.318, 23.771], [6.538, 7.317, 23.764], [10.335, 5.647, 18.181], [2.185, 0.33, 19.866], [2.193, 5.832, 14.854], [5.1, 3.816, 22.236], [8.94, 9.062, 21.754], [4.907, 3.719, 20.055], [2.363, 5.333, 17.73], [0.966, 2.068, 21.948], [5.101, 7.314, 22.238], [4.579, 2.085, 18.043], [3.765, 5.642, 15.963], [7.485, 6.623, 18.069], [2.352, 3.817, 19.74], [0.59, 3.776, 16.183], [3.967, 1.338, 15.52], [0.894, 10.453, 16.209], [9.6, 3.735, 15.34], [5.994, 9.355, 14.869], [6.278, 2.704, 16.215], [5.799, 0.658, 11.513], [3.572, 10.47, 14.802], [3.493, 1.62, 17.01], [4.405, 7.438, 10.538], [9.012, 10.103, 17.216], [7.542, 7.231, 20.384], [9.85, 0.375, 20.023], [6.56, 7.665, 19.02], [6.672, 1.71, 12.273], [8.509, 4.411, 16.315], [1.951, 6.309, 13.527], [6.706, 0.051, 15.432], [10.17, 2.121, 18.193], [10.084, 9.434, 15.99], [0.3, 0.584, 12.833], [9.685, 4.484, 13.693]]}, "structure_after_r2SCAN": {"cell_angstrom": [10.5, 10.5, 29.0], "elements": "Si Si O O Si O O Si O Si Si Si O O O O Si Si O O O O Si O O O O O Si O Si O O O O O Si O Si O Si O O O O O O O O O Si O Si Si Si Si O Si O O O O O Si Si O O O O O O Si O Hf O Hf O O O O O O O O O Hf O Hf Hf O O O O O O Hf Hf O Hf Hf O O O O O O Hf Hf O Hf Hf Hf O O Hf O Hf O O Hf O Hf O O Hf Hf O Hf O O O O O O Hf O O O O Hf O Hf O O O O O V Be O O Be Be O O O O V V O Be O O V O O", "tags": "0110000100011010001011010101101001010110101110000001011100011110110101012221211111212112122112121111211222211121222122222222121122211122112211111111111111111111111111", "positions_angstrom": [[4.136, 7.156, 6.428], [9.568, 10.297, 13.009], [8.357, 0.85, 12.897], [8.192, 3.64, 8.746], [0.783, 10.255, 6.08], [3.46, 0.611, 9.112], [5.888, 6.121, 8.646], [4.156, 6.286, 11.672], [10.328, 5.417, 8.025], [1.398, 2.364, 6.573], [1.23, 7.497, 5.999], [4.289, 8.694, 16.804], [9.337, 9.111, 11.932], [1.045, 3.868, 6.149], [2.483, 2.937, 10.018], [9.166, 0.664, 8.945], [3.33, 0.616, 7.504], [4.938, 7.411, 9.043], [6.711, 8.25, 13.765], [4.761, 0.127, 6.965], [3.571, 9.972, 17.587], [3.231, 7.484, 16.718], [5.347, 4.935, 7.624], [2.904, 0.719, 11.68], [4.253, 4.158, 8.534], [5.871, 2.067, 13.627], [7.31, 9.97, 7.181], [10.194, 7.556, 10.028], [10.49, 8.028, 11.587], [4.71, 5.647, 6.309], [6.422, 6.683, 13.745], [0.608, 2.029, 7.954], [0.932, 1.259, 5.444], [1.043, 0.7, 10.065], [3.703, 7.352, 7.987], [1.832, 5.61, 9.411], [5.804, 9.42, 7.249], [5.502, 6.133, 12.538], [9.178, 5.465, 12.731], [8.168, 1.87, 6.799], [10.426, 1.569, 9.34], [9.794, 10.191, 6.676], [7.349, 2.764, 11.091], [9.62, 9.544, 14.487], [2.76, 9.878, 13.829], [0.265, 6.257, 5.556], [1.03, 7.616, 7.628], [5.348, 8.243, 6.181], [2.071, 10.156, 7.098], [5.714, 8.797, 8.753], [7.937, 3.423, 7.173], [9.944, 2.724, 10.357], [8.584, 0.428, 7.423], [2.544, 1.332, 10.229], [3.002, 4.478, 9.644], [1.932, 10.206, 12.52], [6.418, 3.913, 6.996], [10.377, 4.962, 6.462], [2.784, 7.264, 5.571], [3.876, 4.869, 10.962], [1.394, 8.809, 11.786], [9.432, 1.864, 15.213], [4.432, 3.666, 15.283], [0.256, 6.779, 8.793], [5.286, 2.34, 15.107], [7.859, 5.927, 13.52], [2.973, 2.084, 6.875], [8.832, 4.902, 11.22], [0.846, 8.879, 5.229], [10.279, 6.69, 12.506], [8.918, 4.305, 6.218], [8.558, 3.56, 10.332], [4.148, 0.1, 23.67], [10.767, 7.097, 22.207], [6.634, 1.848, 21.907], [9.179, 5.444, 19.565], [6.631, 5.347, 21.914], [5.447, 7.009, 20.05], [0.852, 8.773, 18.554], [7.963, 3.8, 19.43], [5.217, 4.951, 17.86], [2.889, 6.706, 12.535], [1.382, 8.846, 21.915], [5.635, 6.285, 15.136], [1.38, 5.348, 21.92], [1.528, 6.949, 17.856], [5.339, 8.319, 17.996], [2.854, 1.848, 23.299], [8.101, 1.001, 16.416], [9.396, 3.596, 23.676], [9.357, 1.853, 21.711], [4.766, 9.136, 15.345], [2.525, 1.818, 17.827], [4.11, 1.855, 21.715], [5.162, 0.08, 20.124], [10.767, 3.598, 22.204], [3.79, 1.833, 19.671], [2.938, 7.151, 19.427], [1.272, 3.646, 18.16], [9.163, 2.08, 19.628], [6.632, 8.847, 21.912], [0.332, 7.652, 16.246], [10.463, 3.688, 20.025], [4.108, 8.846, 21.718], [4.145, 3.597, 23.673], [9.354, 5.347, 21.719], [2.853, 5.346, 23.304], [3.982, 9.044, 19.615], [7.711, 1.539, 18.37], [9.535, 8.754, 19.621], [2.853, 8.846, 23.302], [1.2, 0.265, 18.212], [9.396, 0.1, 23.666], [9.394, 7.097, 23.677], [8.102, 8.846, 23.3], [10.526, 7.03, 20.09], [10.77, 0.098, 22.198], [6.955, 3.596, 23.725], [4.105, 5.347, 21.717], [8.104, 1.848, 23.296], [4.145, 7.097, 23.672], [5.52, 0.098, 22.201], [6.957, 0.099, 23.725], [1.705, 3.596, 23.731], [3.983, 5.29, 19.469], [8.102, 5.346, 23.302], [7.762, 8.915, 18.679], [6.365, 3.273, 18.18], [1.707, 0.098, 23.725], [1.704, 7.1, 23.735], [6.954, 7.098, 23.728], [10.655, 5.426, 18.136], [2.557, 0.098, 19.818], [2.392, 5.664, 15.023], [5.516, 3.597, 22.2], [9.356, 8.844, 21.717], [5.295, 3.506, 20.026], [2.698, 5.161, 17.754], [1.382, 1.849, 21.912], [5.517, 7.095, 22.201], [4.935, 1.851, 18.041], [4.064, 5.447, 15.981], [7.71, 6.228, 18.057], [2.726, 3.619, 19.731], [0.88, 3.584, 16.161], [4.238, 1.122, 15.532], [1.347, 10.218, 16.187], [9.879, 3.549, 15.328], [6.296, 9.17, 14.836], [6.561, 2.47, 16.165], [6.08, 0.4, 11.485], [3.832, 10.291, 14.739], [3.846, 1.115, 17.09], [4.436, 7.424, 10.55], [9.534, 10.055, 17.232], [8.03, 7.101, 20.283], [10.199, 0.16, 19.991], [6.927, 7.42, 18.929], [6.865, 1.521, 12.242], [8.772, 4.12, 16.364], [2.264, 6.206, 13.709], [7.061, -0.273, 15.571], [10.499, 1.951, 18.162], [10.472, 9.278, 15.964], [0.517, 0.482, 12.861], [9.893, 4.36, 13.704]]}, "run_times": ["melt and quench of 2 cells with the learned potential PET-MAD, 64 runs (166 atoms): 1,975 to 5,824 s each on 4 vCPUs (AMD EPYC, Intel Xeon).", "r²SCAN relaxation, 127 runs (166 atoms): 112 to 1,187 s each on 16 vCPUs (AMD EPYC, Intel Xeon).", "HSE06 single point, 4 runs (166 atoms): 580 to 856 s each on 16 vCPUs (AMD EPYC, Intel Xeon)."]}